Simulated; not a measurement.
{"formula": "CeNi2As2", "space_group": "P4/nmm", "property": "thermal expansion", "method": {"name": "the quasi-harmonic approximation to first order (Grüneisen's relation), by finite displacements in r²SCAN", "program": "The DFT code for the forces and stresses, with our own scripts for the phonons and their sums", "known_error": "In our test of r²SCAN on 24 metals, mostly elements, which left out unsettled results, the mean coefficient near 300 K was typically 10% from the measured one, and nine in ten were within 27%."}, "notes": ["Wavevectors q are in the reciprocal axes of the conventional cell.", "The remaining notes are on the crystal's structure and ground state.", "r²SCAN leaves the 4f electron of trivalent Ce at the Fermi level, which can make an insulator a metal. A partly filled 4f shell has several states in r²SCAN, and a calculation can end in one that is up to 0.1 eV per atom above the lowest.", "r²SCAN can give a metal moments that are too large, or that the real one lacks, and can choose the wrong order."], "caution": "Some of these results are doubtful; see the notes after them.", "values": {"mean_linear_expansion_at_300_K_1e-6_per_K": null}, "structure": {"origin_choice": 2, "cell": {"a": 4.221, "c": 9.289}, "sites": [["Ce", "2c", 0.25, 0.25, 0.2459], ["Ni", "2a", 0.75, 0.25, 0], ["Ni", "2c", 0.25, 0.25, 0.6151], ["As", "2b", 0.75, 0.25, 0.5], ["As", "2c", 0.25, 0.25, 0.8709]], "relaxed_in": "r²SCAN", "starting_structure": "a calculated one from the Materials Project"}, "ground_state": {"method": "r²SCAN", "program": "dft", "energy_above_hull_meV_per_atom": 0, "magnetic_order": "antiferromagnetic"}, "notes_on_the_results": {"notes": ["Those differ slightly, which adds to the error of any difference between the runs, and can by itself fail a check.", "The expansion isn't settled, since the force constants change too little with strain to be told from their noise. The numbers that follow may be far off, and aren't counted as results. The phonons are frozen waves at 2 special wavevectors, in supercells of up to 40 atoms, with the crystal pulled and pushed by up to 0.8%. The wavevectors were chosen from the lattice alone, since none of the learned potentials could guide the choice.", "At 300 K the mean linear coefficient is 14.8 × 10⁻⁶/K: 22.1 across c and 0.2 along c. The mean coefficient is 10.8 at 100 K, 14.0 at 200 K, 15.0 at 400 K, 15.2 at 500 K and 15.3 at 700 K. By 1000 K its length along an axis has changed by over 1.7%, beyond which this first-order theory isn't trusted. At face value, and if the crystal stays solid, it gives 15.3 at 1000 K, 15.2 at 1300 K and an average of 15.2 from 300 to 1000 K, which isn't counted as a result. The modes and the stiffness are kept as at 0 K, so above 300 K a real crystal's coefficient usually rises further than these do.", "At 300 K the coefficient is the mean Grüneisen parameter, 2.20, times the heat capacity, 2.42 J/(K cm³), over three times the bulk modulus, 119.8 GPa by Reuss's bound, all at the volume that zero-point motion gives at 0 K. The first two multiply to the thermal pressure coefficient, by which the pressure rises at fixed volume: 5.31 MPa/K. The full quasi-harmonic approximation, which lets the crystal soften as it swells, gives 18.0 × 10⁻⁶/K, which is no surer. Here the full approximation takes each frequency as a straight line in the strain. In our test on seven cubic crystals, a fifth to a third of its rise over the first-order value came from that simplification.", "The lowest third of the modes, at 86 cm⁻¹ on average and with 41% of their kinetic energy on Ce, have a Grüneisen parameter of 2.73, and add 6.2 × 10⁻⁶/K to the mean coefficient. For the middle third (148 cm⁻¹, 46% on Ni) those are 1.88 and 4.2, and for the highest (224 cm⁻¹, 58% on As) 2.13 and 4.5. Each parameter may be off by 0.4 or more. The electrons add −0.1 × 10⁻⁶/K to the mean coefficient. No mode at these wavevectors has a negative Grüneisen parameter.", "If the cell were held, the thermal pressure would grow by 6.01 across c and 3.85 along c, in MPa/K. The compliances that turn that into strain, at the volume of 0 K, are S₁₁ + S₁₂ = 5.20, S₁₃ = −2.39 and S₃₃ = 7.49 per TPa.", "Zero-point motion changes the static crystal's volume by +0.48%, and warming to 300 K by a further +0.98%, which makes 16.79 Å³ per atom. That takes the bulk modulus from the static crystal's 122.2 GPa to 115.1. The heat capacity at 300 K is 24.2 J/(K·mol of atoms) at constant volume, and 24.9 at constant pressure. Of each, 0.5 is the electrons'.", "The calculated modes' frequencies follow, in cm⁻¹ at the volume of 0 K, with each one's Grüneisen parameter under an even pressure in brackets. At q = (1/4, 0, 0), which stands for 50.0% of the zone: 26 (9.64), 43 (1.82), 49 (1.12), 75 (4.70), 84 (2.82), 89 (1.21), 93 (1.86), 97 (2.94), 97 (2.32), 108 (6.67), 114 (0.55), 118 (2.27), 120 (1.32), 123 (1.57), 140 (1.20), 146 (2.50), 154 (1.61), 170 (2.05), 181 (1.52), 187 (2.51), 193 (2.45), 200 (2.28), 204 (2.45), 215 (1.64), 232 (1.88), 232 (1.91), 242 (2.27), 242 (2.61), 248 (2.44), 250 (2.00). At q = (1/2, 1/4, 0), which stands for 50.0% of the zone: 2 × 66 (3.05), 2 × 95 (1.66), 2 × 102 (1.37), 2 × 107 (1.99), 2 × 113 (1.63), 2 × 121 (1.86), 2 × 135 (2.18), 2 × 143 (2.04), 2 × 163 (1.60), 2 × 190 (2.58), 2 × 193 (2.08), 2 × 206 (1.89), 2 × 221 (1.99), 2 × 238 (2.10), 2 × 251 (2.24).", "In DFT the crystal has no imaginary mode at the wavevectors that were calculated for these numbers, at the volume that it has at rest. The electrons are smeared by 0.25 eV, which can hide an instability that comes from states near the Fermi level. But in the learned potential PET-OMat, which relaxes the structure in place of DFT, the crystal gives way to a deformation that keeps its symmetry. None of the distortions that DFT tried, which a separate search in learned potentials chose and which were frozen in with nothing relaxed, lowers its energy by as much as 0.3 meV per atom. If it has a very soft mode after all, so few wavevectors miss what that adds. In a metal the axes are much less sure than their mean. Left out are defects, melting and other changes of phase, and any anharmonicity beyond the modes' shift with strain. The spins are held in their order of 0 K at every temperature, so the change of volume as that order is lost, as in Invar, is left out too, as is their heat capacity. Ce keeps one valence at every temperature here, though in some real metals that changes, and the volume with it. Where Ce's does, it adds to the expansion. Heat's excitation of an ion's low-lying d or f levels isn't calculated, so where such levels are unequally filled the axes can be far off.", "A separate calculation of its harmonic spectrum, by frozen waves, found no imaginary mode at its own wavevectors.", "The remaining notes are on the crystal's structure and ground state.", "Learned potentials relaxed some other structures of this formula and put them higher, and DFT didn't calculate them, so one may still be lower.", "In its magnetic order, a distortion strains the crystal by up to 0.6% and shifts atoms by up to 0.03 Å, which is averaged out in the structure that is given."]}, "run_times": {"this_property": ["The learned potential PET-OMat, relaxation and elastic constants (10 atoms): 15 s on 4 vCPUs (Intel Xeon).", "The learned potential PET-OMat, search for soft phonons and shears in small supercells, with nothing relaxed (20-atom unit cell, 8 irreducible q-points): 28 s on 4 vCPUs (Intel Xeon).", "The learned potential PET-MAD, search for soft phonons and shears in small supercells, with nothing relaxed (20-atom unit cell, 8 irreducible q-points): 32 s on 4 vCPUs (Intel Xeon).", "r²SCAN single point (40 atoms, 64 k-points, spin-polarised): 2.8 min on 4 vCPUs (Intel Xeon 6975P-C).", "r²SCAN single point, 3 runs (spin-polarised): from 47 s (20 atoms, 300 k-points) to 57 s (40 atoms, 64 k-points) on 16 vCPUs (AMD EPYC), summing to 2.6 min.", "r²SCAN single point, 105 runs (spin-polarised): from 2.0 min (20 atoms, 192 k-points) to 87 min (40 atoms, 40 k-points) on 16 vCPUs, summing to 27 h.", "r²SCAN single point (40 atoms, 40 k-points, spin-polarised): 45 min on 32 vCPUs (Intel Xeon).", "r²SCAN single point, with its SCF unconverged, 11 runs (40 atoms, spin-polarised): from 21 min to 42 min (both of those: 40 k-points) on 16 vCPUs, summing to 5.1 h.", "Together these used 531 vCPU-hours."]}}